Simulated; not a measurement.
{"property": "hyperfine couplings of a paramagnetic defect, as ESR and ENDOR would see them", "host": "3C-SiC", "formula": "SiC", "defect": "Ru on a site of Si", "symbol": "Ru_Si", "charge": 1, "spin_S": "1/2", "method": "Every coupling is calculated by DFT, and not measured, in the plane-wave PAW program VASP 6.6.1 (a patched build), with the tensors as in Szász, Hornos, Marsman and Gali (Phys. Rev. B 88, 075202). Each is under its method's name: the screened hybrid HSE06; DD-PBE0, an unscreened hybrid with a share of 1/ε∞ = 0.153 of exact exchange (with ε∞ from r²SCAN in our DFT code); the meta-GGA r²SCAN; or the GGA PBEsol. With less exact exchange a trapped carrier tends to spread further. The cell has 216 sites, on r²SCAN's lattice from our DFT code, with the Γ point alone, a cutoff of 400 eV and the PAW files C, Ru_sv_GW and Si_GW. The starting structure and the spin came from an earlier search over sites, shapes and spins, in r²SCAN and HSE06 in our DFT code. HSE06 relaxed it at that spin, aiming at forces under 0.05 eV/Å. Each method was then made self-consistent at that one structure and spin, from HSE06's orbitals. The contact term includes VASP's perturbative term for the core's polarisation at C and Ru, which VASP finds with a GGA's potential in every method. It leaves out the frozen core's polarisation at Si. The calculation is scalar-relativistic, with no spin–orbit coupling, and so has no g shift and no orbital term. It has no vibrations either. Nuclear spins, moments and abundances are from EasySpin's table, after Stone (IAEA INDC(NDS)-0658 and 0650).", "lab_check": "For transition-metal guests' own nuclei, the method missed its check against 28 measured couplings: HSE06's median error in a coupling's size was 39%, with 8 within 30%. DD-PBE0's was 39%, r²SCAN's 51% and PBEsol's 48%. Even the 16 d³ and d⁵ ions of V to Fe, which have little orbital moment, were all too small in size in HSE06, by 30 to 57%. The 5 d⁷ and d⁸ ions of Co, Ni and Cu, whose orbital term is left out, were all too large, by 15 to 216%. For nuclei other than transition-metal guests' own, the method passed its check against 73 measured couplings of 45 centres: HSE06's median error in a coupling's size was 7%, with 65 within 30%. DD-PBE0's was 7%, r²SCAN's 10% and PBEsol's 19%. HSE06's median error in 16 measured quadrupole couplings' sizes was 8%, and 58 of 71 centres had the point group of their source's model. Signs weren't checked, and many of the measured values were read from abstracts or from others' tables. Another 8 measured centres have no finished calculation.", "known_error": "In tests in HSE06 on a few centres, the largest coupling of the atom with the most spin changed by up to 7% in a cell twice as large (5 centres, in SiC, AlN, Si₃N₄ and HfO₂), by up to 3% with a higher cutoff and finer grids (9 centres), and by under 1% when relaxed further (10). In the first two of those tests, weaker couplings changed by up to 11% and 6%. All of those were at the Γ point. For five more centres in smaller cells of InGaZnO₄, In₂O₃ and ZnO, three of them at a mean-value point, the higher cutoff and finer grids changed none by over 4%. In narrower gaps the spin reaches further, and the errors are larger: for Se⁺ in Si, in PBEsol, 512 sites on a mesh changed the nearest Si's coupling by about 20%, and a weaker one by over a factor of two. Each PAW file was tested on a few small radicals or free ions, against all-electron X2C in PySCF in the same functional, with the coupling's operator by our own code. Each isotope below has VASP's error in a for the worst test with s-like spin, and for the worst with pure p or d spin, whose a comes from polarisation alone, where there was such a test. Those errors are percentages of the all-electron HSE06 value, and a positive one lies on the side away from zero. With p or d spin, much of r²SCAN's and PBEsol's difference from HSE06 in a is this error in the core's treatment, so b and the atoms' spins compare the functionals more fairly. The field gradients weren't tested in that way. Quadrupole couplings of B, Zn, Ga, Ge and In may be somewhat off. Searching 47 defects again, with three times the random moves, found a state that was over 0.1 eV lower at 5 of their 154 stable charges (3%), all in oxides.", "definitions": "Couplings are for H = S·A·I, with the state's whole spin S, and include the sign of the isotope's magnetic moment. The isotropic part a is the contact term. The axial part b is half of the dipolar principal value of largest size, so an axial tensor has a + 2b along its axis and a − b across it. At g = 2, 28.0 MHz splits a line by 1 mT. Vzz is the electric field gradient's principal value of largest size, and η is |Vxx − Vyy|/|Vzz|. In the methods other than HSE06, b and Vzz are from the principal values whose axes lie nearest to HSE06's. An atom's spin is the net spin, in electrons, of all the space that is nearer to it than to any other atom, so a vacancy's is shared among its neighbours. The parts by angular momentum are those within its PAW sphere, which misses much of a diffuse orbital and can take in some of a neighbour's. Places are in Å from the defect's middle. They and the axes are in the Cartesian frame of the primitive cell below. A small v is a vacancy.", "notes": ["Spin lies in the d shell of Ru. Except in high-spin d⁵ and octahedral d³, the missing orbital term can change its couplings by up to a factor of three, or even their sign.", "The quadrupole coupling of Ru may be somewhat off, through its PAW file.", "No mesh was run in this host to show the one k-point's error. In most centres in 4H-SiC a mesh moves some shell's coupling by over a tenth in PBEsol, so some here are probably as rough."], "structure_in_HSE06": {"in_words": "One Ru lies on a 4-fold site of Si, with 4 C at 1.96 Å.", "atoms_as_element_x_y_z_spin": ["Ru 0.00 0.00 0.00 0.73", "C 1.14 -1.13 -1.12 0.02", "C -1.15 1.12 -1.12 0.02", "C 1.14 1.12 1.12 0.02", "C -1.15 -1.12 1.12 0.02"]}, "spin_on_all_atoms_by_element": {"HSE06": {"C": 0.14, "Ru": 0.73, "Si": 0.14}, "DD-PBE0": {"C": 0.18, "Ru": 0.67, "Si": 0.15}, "r²SCAN": {"C": 0.2, "Ru": 0.65, "Si": 0.15}, "PBEsol": {"C": 0.28, "Ru": 0.55, "Si": 0.17}}, "isotopes": {"¹⁰¹Ru": {"I": "5/2", "γ/2π_MHz/T": -2.195, "Q_barn": 0.46, "natural_abundance_percent": 17.06, "tests_on_radicals": {"with pure d spin": {"all_electron_a_in_HSE06_MHz": 149, "VASP's_error_percent": {"HSE06": 1, "r²SCAN": 4, "PBEsol": 0}}}}, "²⁹Si": {"I": "1/2", "γ/2π_MHz/T": -8.465, "natural_abundance_percent": 4.6832, "tests_on_radicals": {"with s-like spin": {"all_electron_a_in_HSE06_MHz": -416, "VASP's_error_percent": {"HSE06": 1, "r²SCAN": -5, "PBEsol": 2}}, "with pure p spin": {"all_electron_a_in_HSE06_MHz": -145, "VASP's_error_percent": {"HSE06": 3, "r²SCAN": -15, "PBEsol": 8}}, "VASP's_error_in_b_in_HSE06_percent": -1}}, "¹³C": {"I": "1/2", "γ/2π_MHz/T": 10.708, "tests_on_radicals": {"with s-like spin": {"all_electron_a_in_HSE06_MHz": 288, "VASP's_error_percent": {"HSE06": 1, "r²SCAN": 9, "PBEsol": 5}}, "with pure p spin": {"all_electron_a_in_HSE06_MHz": 83.2, "VASP's_error_percent": {"HSE06": 5, "r²SCAN": 40, "PBEsol": 19}}, "VASP's_error_in_b_in_HSE06_percent": 3}}}, "about_the_shells": "No symmetry was imposed on the runs. The approximate point group has those of the crystal's operations that keep the nearby atoms within 0.07 Å (0.2 Å in a flexible network, if its bonds match), and the main spins and their couplings within 15%, in HSE06 or on a mesh if one was run. Spins and tensors are averaged over it, since the supercell and its k-point often have less symmetry than the defect. Where they split like nuclei by more than that, the group found is too low. A shell is the nuclei of one element that lie about as far from the defect's middle and whose principal values match within about 5% of the largest, by symmetry or by chance. Its values are their mean, and its place, neighbours and axis are those of one of them. Only the defect's own atoms, those with the most spin and the most strongly coupled are given, and none that lies nearly as close to the defect's image in the next cell. The values are for one frozen structure, whose spin can be gathered on fewer atoms than ESR finds. A real centre that hops or tunnels between like distortions shows their average, and one on another of the host's sites may differ.", "approximate_point_group": "D2d", "shells": [{"nucleus": "¹⁰¹Ru", "count": 1, "role": "the defect's own and the one with the most spin in HSE06", "place_Å": "0.00 0.00 0.00", "neighbours": "4 C at 1.96 Å", "spin_on_each_atom": {"HSE06": 0.727, "DD-PBE0": 0.674, "r²SCAN": 0.651, "PBEsol": 0.551}, "spin_in_its_sphere_in_HSE06": {"s": 0.005, "p": -0.005, "d": 0.697, "f": -0.001}, "isotropic_a_MHz": {"DD-PBE0": 42.3, "r²SCAN": 40.5}, "core's_part_of_a_in_HSE06_MHz": 18.7, "axial_b_MHz": {"HSE06": -29.6, "DD-PBE0": -28.2, "r²SCAN": -24.9, "PBEsol": -21.0}, "principal_values_in_HSE06_MHz": [75.8, 75.8, -13.1], "axis_of_b_in_HSE06": "1.00 0.00 0.00", "quadrupole_coupling_eQVzz/h_MHz": {"HSE06": 171, "DD-PBE0": 163, "r²SCAN": 151, "PBEsol": 119}, "η_in_HSE06": 0.0}, {"nucleus": "²⁹Si", "count": 4, "place_Å": "-0.02 2.20 2.20", "from_the_nearest_atom_with_the_most_spin_Å": 3.11, "neighbours": "4 C at 1.88 to 1.92 Å", "spin_on_each_atom": {"HSE06": 0.021, "DD-PBE0": 0.022, "r²SCAN": 0.022, "PBEsol": 0.021}, "spin_in_its_sphere_in_HSE06": {"s": 0.004, "p": 0.013, "d": 0.002}, "isotropic_a_MHz": {"r²SCAN": -37.9}, "axial_b_MHz": {"HSE06": -4.52, "DD-PBE0": -4.65, "r²SCAN": -4.7, "PBEsol": -4.31}, "principal_values_in_HSE06_MHz": [-44.0, -30.4, -30.4], "axis_of_b_in_HSE06": "-0.54 0.59 0.59"}, {"nucleus": "¹³C", "count": 4, "place_Å": "-1.15 -1.12 1.12", "from_the_nearest_atom_with_the_most_spin_Å": 1.96, "neighbours": "3 Si at 1.90 to 1.92 Å and 1 Ru at 1.96 Å", "spin_on_each_atom": {"HSE06": 0.019, "DD-PBE0": 0.025, "r²SCAN": 0.026, "PBEsol": 0.036}, "spin_in_its_sphere_in_HSE06": {"s": -0.001, "p": 0.005}, "isotropic_a_MHz": {"DD-PBE0": -9.75, "r²SCAN": -5.56}, "core's_part_of_a_in_HSE06_MHz": -1.37, "axial_b_MHz": {"HSE06": 3.91, "DD-PBE0": 4.03, "r²SCAN": 4.16, "PBEsol": 3.64}, "principal_values_in_HSE06_MHz": [-15.2, -14.2, -3.0], "axis_of_b_in_HSE06": "0.77 -0.45 0.45"}, {"nucleus": "²⁹Si", "count": 8, "place_Å": "2.21 2.21 -0.02", "from_the_nearest_atom_with_the_most_spin_Å": 3.12, "neighbours": "4 C at 1.88 to 1.90 Å", "spin_on_each_atom": {"HSE06": 0.005, "DD-PBE0": 0.005, "r²SCAN": 0.005, "PBEsol": 0.006}, "spin_in_its_sphere_in_HSE06": {"s": 0.001, "p": 0.003}, "isotropic_a_MHz": {"DD-PBE0": -6.29, "r²SCAN": -6.1}, "axial_b_MHz": {"HSE06": -1.22, "DD-PBE0": -1.23, "r²SCAN": -1.21, "PBEsol": -1.34}, "principal_values_in_HSE06_MHz": [-8.88, -5.48, -4.97], "axis_of_b_in_HSE06": "0.53 0.73 -0.42"}, {"nucleus": "¹³C", "count": 4, "place_Å": "-1.10 3.27 -3.27", "from_the_nearest_atom_with_the_most_spin_Å": 4.75, "neighbours": "4 Si at 1.88 to 1.89 Å", "spin_on_each_atom": {"HSE06": 0.007, "DD-PBE0": 0.007, "r²SCAN": 0.009, "PBEsol": 0.009}, "spin_in_its_sphere_in_HSE06": {"s": 0.001, "p": 0.004}, "isotropic_a_MHz": {"DD-PBE0": 3.44, "r²SCAN": 4.25}, "core's_part_of_a_in_HSE06_MHz": -0.65, "axial_b_MHz": {"HSE06": 0.8, "DD-PBE0": 0.89, "r²SCAN": 1.01, "PBEsol": 1.04}, "principal_values_in_HSE06_MHz": [4.94, 2.55, 2.5], "axis_of_b_in_HSE06": "-0.05 0.71 -0.71"}, {"nucleus": "¹³C", "count": 4, "place_Å": "-3.28 1.09 1.10", "from_the_nearest_atom_with_the_most_spin_Å": 3.63, "neighbours": "4 Si at 1.88 to 1.89 Å", "spin_on_each_atom": {"HSE06": 0.004, "DD-PBE0": 0.005, "r²SCAN": 0.006, "PBEsol": 0.008}, "spin_in_its_sphere_in_HSE06": {"p": 0.003}, "isotropic_a_MHz": {"DD-PBE0": 2.33, "r²SCAN": 2.85}, "core's_part_of_a_in_HSE06_MHz": -0.47, "axial_b_MHz": {"HSE06": 0.81, "DD-PBE0": 0.93, "r²SCAN": 1.02, "PBEsol": 1.16}, "principal_values_in_HSE06_MHz": [3.84, 1.4, 1.4], "axis_of_b_in_HSE06": "0.86 -0.36 -0.36"}, {"nucleus": "²⁹Si", "count": 4, "place_Å": "0.00 -4.36 -4.36", "from_the_nearest_atom_with_the_most_spin_Å": 6.17, "neighbours": "4 C at 1.88 to 1.89 Å", "spin_on_each_atom": {"HSE06": 0.002, "DD-PBE0": 0.002, "r²SCAN": 0.002, "PBEsol": 0.003}, "spin_in_its_sphere_in_HSE06": {"p": 0.001}, "isotropic_a_MHz": {"DD-PBE0": -1.76, "r²SCAN": -1.95}, "axial_b_MHz": {"HSE06": -0.32, "DD-PBE0": -0.37, "r²SCAN": -0.42, "PBEsol": -0.47}, "principal_values_in_HSE06_MHz": [-2.29, -1.35, -1.32], "axis_of_b_in_HSE06": "0.64 0.54 0.54"}, {"nucleus": "²⁹Si", "count": 4, "place_Å": "4.37 2.18 -2.18", "from_the_nearest_atom_with_the_most_spin_Å": 5.35, "neighbours": "4 C at 1.88 to 1.89 Å", "spin_on_each_atom": {"HSE06": 0.001, "DD-PBE0": 0.001, "r²SCAN": 0.001, "PBEsol": 0.001}, "isotropic_a_MHz": {"DD-PBE0": -1.15, "r²SCAN": -1.08}, "axial_b_MHz": {"HSE06": -0.26, "DD-PBE0": -0.31, "r²SCAN": -0.33, "PBEsol": -0.39}, "principal_values_in_HSE06_MHz": [-1.59, -0.84, -0.78], "axis_of_b_in_HSE06": "0.73 0.48 -0.48"}], "agreement_between_methods": {"about": "Each is against HSE06. The overlap is 1 − Σ|s − s′|/Σ(|s| + |s′|) over all atoms, and is 1 where their spins are the same. The counts and the mean are over the shells above that have a principal value of 5 MHz or more in HSE06, and the mean is of the changes' sizes, in the principal value whose axis lies nearest to that of HSE06's largest.", "DD-PBE0": {"overlap_of_the_atoms'_spins": 0.95, "shells_with_the_same_sign_of_a": "4 of 4", "same_strongest_shell": true, "mean_change_in_the_largest_principal_value_percent": 4}, "r²SCAN": {"overlap_of_the_atoms'_spins": 0.92, "shells_with_the_same_sign_of_a": "4 of 4", "same_strongest_shell": true, "mean_change_in_the_largest_principal_value_percent": 15}, "PBEsol": {"overlap_of_the_atoms'_spins": 0.82, "shells_with_the_same_sign_of_a": "4 of 4", "same_strongest_shell": true, "mean_change_in_the_largest_principal_value_percent": 23}}, "host_crystal": {"space_group": "F-43m", "primitive_cell_Å": ["2.1783 -2.1783 0.0000", "-2.1783 0.0000 -2.1783", "2.1783 2.1783 0.0000"], "supercell_matrix": [[-3, 0, 3], [-3, 0, -3], [-3, -6, -3]], "nearest_image_Å": 13.1}, "run_times": ["a rough start in PBEsol or PBEsol+U, an HSE06 relaxation, and the couplings in HSE06 and then in the three other methods, in VASP (216 atoms): 4,598 s on 16 vCPUs (Intel Xeon)."]}